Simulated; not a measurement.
{"formula": "AgGaSe2", "space_group": "P-4m2", "property": "infrared spectrum", "method": {"name": "r²SCAN+rVV10, from the harmonic vibrations at Γ and the Born charges, with the response to a field in r²SCAN", "program": "dft", "known_error": "In our tests of r²SCAN on 200 measured infrared and Raman lines of 41 crystals, half of the frequencies were within 1.6% and nine in ten within 7%, soft ones worst, but no intensity was compared with a measurement."}, "notes": ["By symmetry, the optical modes are A1, seen in Raman spectra alone; and 2B2 + 3E, seen in both Raman and infrared spectra.", "Only a few kinds of bond are examined in naming a mode's motion, so it may also stretch others.", "The lines are at their harmonic, transverse frequencies. Stability away from Γ wasn't calculated. Intensities are areas, averaged over directions and for a mole of the formula as it's written. A relative one has the largest as 100, and is null where symmetry forbids the line. Brackets give the direction of the field that is absorbed. Only the main shares of the kinetic energy are given.", "The remaining notes are on the crystal's structure and ground state.", "r²SCAN+rVV10 puts Cu's and Ag's filled d levels too high, so such a compound's gap is typically 0.6 to 1.1 eV too narrow, and can close."], "values": {"infrared_active_lines": 5, "strongest_line_cm-1": 223, "its_intensity_km_per_mol": 426, "total_intensity_km_per_mol": 652, "highest_polar_longitudinal_frequency_cm-1": 285, "lines": [{"frequency_cm-1": 34, "symmetry": "E (⊥ c)", "relative_intensity": 0, "raman_active": true, "kinetic_energy": "Ag 43%, Se 30%, Ga 27%"}, {"frequency_cm-1": 140, "symmetry": "B2 (∥ c)", "relative_intensity": 5, "raman_active": true, "kinetic_energy": "Ag 68%, Se 21%"}, {"frequency_cm-1": 145, "symmetry": "E (⊥ c)", "relative_intensity": 19, "raman_active": true, "kinetic_energy": "Se 71%, Ag 25%"}, {"frequency_cm-1": 197, "symmetry": "A1", "relative_intensity": null, "raman_active": true, "kinetic_energy": "Se 100%"}, {"frequency_cm-1": 223, "symmetry": "E (⊥ c)", "relative_intensity": 100, "raman_active": true, "kinetic_energy": "Se 51%, Ga 49%", "motion": "stretches Ga–Se"}, {"frequency_cm-1": 271, "symmetry": "B2 (∥ c)", "relative_intensity": 29, "raman_active": true, "kinetic_energy": "Ga 68%, Se 32%", "motion": "stretches Ga–Se"}]}, "structure": {"cell": {"a": 3.929, "c": 6.329}, "sites": [["Ag", "1a", 0, 0, 0], ["Ga", "1c", 0.5, 0.5, 0.5], ["Se", "2g", 0, 0.5, 0.2747]], "relaxed_in": "r²SCAN+rVV10", "starting_structure": "a calculated one from the Materials Project"}, "ground_state": {"method": "r²SCAN+rVV10", "program": "dft", "energy_above_hull_meV_per_atom": 35, "magnetic_order": "none"}, "notes_on_the_results": {"notes": ["The Born charges, as means over directions and each element's atoms, are 1.22 for Ag, 2.63 for Ga and −1.92 for Se. A line's dipole needn't follow from the mean Born charges, since their principal values run from 2.02 to 2.94 for Ga and from −2.90 to −1.18 for Se.", "The remaining notes are on the crystal's structure and ground state.", "The crystal lies 35 meV per atom above another structure of this formula, a measured one (COD 1509351) in space group I-42d."]}, "run_times": {"this_property": ["r²SCAN+rVV10 finite-difference Γ-point phonons with their ground state (4 atoms, 384 k-points): 28 s on 16 vCPUs (AMD EPYC).", "r²SCAN DFPT permittivity and Born charges with their ground state (4 atoms, 384 k-points, further k-points of its own for the field's response): 55 s on 4 vCPUs (AMD EPYC).", "Together these used 11 vCPU-minutes."]}}